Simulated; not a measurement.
{"formula": "LiOH", "space_group": "P4/nmm", "property": "the cohesive energy", "method": {"name": "diffusion Monte Carlo on cohesion, starting from the crystal as relaxed in r²SCAN+rVV10", "program": "QMCPACK 4.4.0; Quantum ESPRESSO 7.5", "as_run": ["QMCPACK calculated the energy by diffusion Monte Carlo, with the nodes of LDA's orbitals, for the structure that r²SCAN+rVV10 relaxed, and moved no atom."], "by_quantity": ["cohesive energy: diffusion Monte Carlo"], "in_general": "Fixed-node diffusion Monte Carlo on LDA's orbitals with ccECP pseudopotentials, extrapolated from two supercells and two time steps, without vibrations or spin–orbit coupling. In our tests this set-up missed twelve simple crystals' measurements without zero-point energy (Goldzak et al., 2022) by 0.05 eV per atom on average and 0.12 at most. r²SCAN's average was 0.06. This set-up missed some compounds of Ti or later groups' metals by up to 0.8. Quantum ESPRESSO gives the crystal's orbitals and size corrections, and QMCPACK its energy. The free atoms are QMCPACK's on PySCF's orbitals, or PySCF's alone for H, Li, Be, Na and Mg. Our own scripts extrapolate the energies.", "caveats": ["The error is that of the walks' statistics and of the extrapolation from two supercells to an endless crystal, with an allowance for the fixed nodes and the pseudopotentials. That allowance, 0.06 eV per atom, mostly cancels between two forms of one formula. But a run scatters by about 0.02, or about its statistical error where that is larger, and such scatter doesn't cancel."]}, "notes": ["QMCPACK calculated the energy by diffusion Monte Carlo, with the nodes of LDA's orbitals, for the structure that r²SCAN+rVV10 relaxed, and moved no atom.", "The error is that of the walks' statistics and of the extrapolation from two supercells to an endless crystal, with an allowance for the fixed nodes and the pseudopotentials. That allowance, 0.06 eV per atom, mostly cancels between two forms of one formula. But a run scatters by about 0.02, or about its statistical error where that is larger, and such scatter doesn't cancel. The statistical error is a chosen aim, which longer walks would lower."], "values": {"cohesive_energy_by_diffusion_Monte_Carlo_in_eV_per_atom": 3.95, "correction_by_diffusion_Monte_Carlo_to_the_cohesive_energy_in_eV_per_atom": 0.02}, "structure": {"origin_choice": 2, "cell": {"a": 3.497, "c": 4.17}, "sites": [["Li", "2a", 0.75, 0.25, 0], ["O", "2c", 0.25, 0.25, 0.2028], ["H", "2c", 0.25, 0.25, 0.4332]], "relaxed_in": "r²SCAN+rVV10", "starting_structure": "a measured one from the Crystallography Open Database"}, "notes_on_the_results": {"notes": ["Cohesive energy by diffusion Monte Carlo: 3.95 ± 0.07 eV per atom, from free atoms with the same pseudopotentials, without zero-point motion.", "r²SCAN+rVV10 itself gives 3.93 eV per atom, so the correction by diffusion Monte Carlo is 0.02 ± 0.07.", "The walks were in supercells of 24 and 96 atoms at a time step of 0.025 Ha⁻¹, and in the smaller at 0.05 too. Their cohesive energies were first corrected in LDA, by +0.000 and +0.000 eV per atom for their k-points, and by −0.227 and −0.057 for their size, after Kwee, Zhang and Krakauer (2008). The extrapolation to an endless crystal then changes the larger's by +0.018, and that to no time step by −0.023. The walks' statistics alone give an error of 0.012."], "on_the_method": {"uncertainty_of_the_calculation": {"cohesive energy": "0.07 eV per atom"}}}, "run_times": {"this_calculation": ["Quantum ESPRESSO, LDA ground states without and with the KZK finite-size correction (6 atoms, 6×6×6 k-mesh, 420 Ry cutoff): 22 s on 16 vCPUs (Intel Xeon)."]}}